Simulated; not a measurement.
{"formula": "La3NiPt3", "space_group": "Imm2", "property": "plasma frequency and Fermi velocity", "method": {"name": "r²SCAN", "program": "The DFT code and BoltzTraP2 26.3.1", "known_error": "In our tests on 28 metals, its plasma frequencies missed the measured ones by 13% in the median and were mostly too high, most of all in the magnets Fe and FeSn, at 1.7 and 2.6 times the measured."}, "notes": ["BoltzTraP2 interpolated the bands from 554 irreducible k-points. The sums over the Fermi surface are at 300 K, without spin–orbit coupling. The plasma frequency is Drude's, unscreened. All electrons are taken to have one mean free path λ, which isn't calculated. Correlations that make electrons heavier are left out."], "values": {"plasma_frequency_eV": 3.23, "rms_fermi_velocity_1e5_m_per_s": 3.55, "resistivity_times_mean_free_path_1e-16_ohm_m2": 18.5, "lowest_plasma_frequency_eV": 2.17, "highest_plasma_frequency_eV": 3.67, "resistivity_times_mean_free_path_along_best_axis_1e-16_ohm_m2": 15.0, "resistivity_times_mean_free_path_along_worst_axis_1e-16_ohm_m2": 33.8}, "structure": {"cell": {"a": 4.086, "b": 4.326, "c": 18.67}, "sites": [["La", "2a", 0, 0, 0], ["La", "2a", 0, 0, 0.3638], ["La", "2b", 0, 0.5, 0.1817], ["Ni", "2b", 0, 0.5, 0.6089], ["Pt", "2a", 0, 0, 0.5366], ["Pt", "2a", 0, 0, 0.8371], ["Pt", "2b", 0, 0.5, 0.7386]], "relaxed_in": "r²SCAN", "starting_structure": "a calculated one from the Alexandria database"}, "ground_state": {"method": "r²SCAN", "program": "dft", "energy_above_hull_meV_per_atom": 66, "magnetic_order": "none"}, "notes_on_the_results": {"notes": ["The plasma frequency is 3.67 eV along b, 3.61 along a and 2.17 along c, with a root mean square of 3.23. On their own k-mesh, these sums have 0.75 states per eV and atom at the Fermi level.", "The resistivity times λ is 15.0 × 10⁻¹⁶ Ω m² along b, 15.2 along a and 33.8 along c, with a harmonic mean of 18.5."]}, "run_times": {"this_property": ["r²SCAN single point with band energies (7 atoms, 320 k-points, bands at 93 k-points): 60 s on 4 vCPUs (Intel Xeon).", "r²SCAN single point with band energies, 4 runs (7 atoms, 320 k-points): from 16 s (bands at 229 k-points) to 37 s (bands at 554 k-points) on 16 vCPUs (AMD EPYC), summing to 97 s.", "BoltzTraP2, band interpolation and Boltzmann transport, 3 runs (7 atoms, 5 bands): from 3 s (93 irreducible k-points) to 5 s (554 irreducible k-points) on 4 vCPUs (AMD EPYC), summing to 12 s.", "Together these used 31 vCPU-minutes."]}}